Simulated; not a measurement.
{"formula": "Cu3Au7", "space_group": "C2/m", "property": "relaxed structure and formation energy", "method": {"name": "r²SCAN", "program": "our DFT code", "known_error": "On alloys and other crystals with few anions or none in our tests, it missed measured formation enthalpies by 0.05 eV per atom and volumes by 1.5% on average. Its competing phases and elements may have used any of our builds. Put on one zero, their energies agreed within 0.13 meV per atom in nine of ten, but about one magnetic run in fifty ended in another state."}, "notes": ["A learned potential took the relaxation's first steps, and DFT finished it. No distortion of lower symmetry was looked for, except any that an order of spins or orbitals brings, so the crystal may be unstable against one.", "The values with spin–orbit coupling rest on a further run, with no atom moved. All the others leave it out. In our tests on six compounds, our DFT code and VASP differed by 0.01 eV per atom on average in the coupling's effect on the formation energy.", "The hull is built from a list of measured and predicted phases of these elements, in the same method. Most of those were relaxed by a learned potential and then loosely by DFT, which in a few left the potential's cell as it was.", "In our tests the cohesive energies of 22 transition metals missed by 0.4 eV per atom on average, and a compound carries its elements' errors in proportion.", "The states at the Fermi level are averaged over about 0.1 eV.", "A label such as Cu1 counts that element's sites, in the structure's order.", "The formation energy is relative to fcc Cu and fcc Au.", "Our list of phases has no other structure of this formula, so none was compared."], "values": {"formation_energy_eV_per_atom": -0.023, "energy_above_hull_meV_per_atom": 19, "cohesive_energy_eV_per_atom": 3.59, "band_gap_eV": 0.0, "states_at_fermi_level_per_eV_per_atom": 0.27, "unenhanced_sommerfeld_coefficient_mJ_per_K2_per_mol_of_atoms": 0.65, "density_g_per_cm3": 16.46, "volume_Å3_per_atom": 15.83, "magnetic_order": "none", "formation_energy_with_spin_orbit_eV_per_atom": -0.035, "band_gap_with_spin_orbit_eV": 0.0, "states_at_fermi_level_with_spin_orbit_per_eV_per_atom": 0.28, "dimensions_of_bonding": 3, "is_polar": false, "nearest_neighbours_Å": {"Cu–Au": 2.68}, "neighbours": {"Cu1": "12 Au at 2.75 to 2.94 Å [cuboctahedron]", "Cu2": "10 Au at 2.68 to 2.90 Å and 2 Cu at 2.90 Å [cuboctahedron]", "Au1": "4 Cu (2 at 2.79 and 2 at 2.80 Å) and 8 Au at 2.85 Å [cuboctahedron]", "Au2": "5 Cu (2 at 2.73, 1 at 2.76 and 2 at 2.84 Å) and 7 Au at 2.81 to 2.90 Å [cuboctahedron]", "Au3": "5 Cu (1 at 2.68, 2 at 2.72 and 2 at 2.94 Å) and 7 Au at 2.80 to 2.87 Å [cuboctahedron]", "Au4": "4 Cu (2 at 2.75 and 2 at 2.90 Å) and 8 Au at 2.80 to 2.87 Å [cuboctahedron]"}, "lowest_mixture_of_other_formulas": [{"formula": "CuAu2", "space_group": "I4/mmm", "share_of_atoms": 0.9, "formation_energy_eV_per_atom": -0.046, "structure_is_from": "Alexandria"}, {"formula": "Au", "share_of_atoms": 0.1}], "energy_above_that_mixture_meV_per_atom": 19}, "structure": {"cell": {"a": 14.31, "b": 4.043, "c": 5.6, "beta": 102.3}, "sites": [["Cu", "2a", 0, 0, 0], ["Cu", "4i", 0.1995, 0, 0.6094], ["Au", "2c", 0, 0, 0.5], ["Au", "4i", 0.2033, 0, 0.119], ["Au", "4i", 0.3907, 0, 0.6741], ["Au", "4i", 0.4048, 0, 0.1813]], "relaxed_in": "r²SCAN", "before_relaxation": {"source": "a calculated one from the Alexandria database", "space_group": "C2/m", "cell": {"a": 14.424, "b": 4.066, "c": 5.761, "beta": 103.26}, "sites": [["Cu", "2a", 0, 0, 0], ["Cu", "4i", 0.1991, 0, 0.6079], ["Au", "2c", 0, 0, 0.5], ["Au", "4i", 0.2028, 0, 0.1186], ["Au", "4i", 0.3909, 0, 0.6766], ["Au", "4i", 0.4043, 0, 0.1837]]}}, "notes_on_the_results": {"notes": ["The relaxed crystal is itself among the listed phases, one from Alexandria.", "No lower state came from starting with parallel spins."]}, "run_times": {"relaxation_and_ground_state": ["The learned potential PET-MAD, first guess at the structure, which DFT may not use (10 atoms): 12 s on 4 vCPUs (Intel Xeon).", "Our DFT code, r²SCAN single point, 5 runs (10 atoms): from 16 s (72 k-points, spin-polarised) to 42 s (200 k-points, spin-polarised, light settings) on 4 vCPUs, summing to 2.4 min.", "Our DFT code, r²SCAN relaxation, 2 runs (10 atoms): 26 s (240 k-points, 7 steps) and 2.4 min (576 k-points, 8 steps) on 4 vCPUs (AMD EPYC).", "Our DFT code, r²SCAN single point with band energies (10 atoms, 280 k-points, bands at 404 k-points): 31 s on 4 vCPUs (Intel Xeon 6975P-C).", "Our DFT code, r²SCAN single point with density of states (10 atoms, 135 k-points, 1,080-point k-mesh for the density of states): 18 s on 4 vCPUs (AMD EPYC 9R45).", "Our DFT code, r²SCAN+SOC single point with density of states (10 atoms, 135 k-points, 1,080-point k-mesh for the density of states): 38 s on 16 vCPUs (AMD EPYC).", "Together these used 35 vCPU-minutes."]}}